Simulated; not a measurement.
{"formula": "Fe2As", "space_group": "P4/nmm", "property": "the elastic constants, and the bulk, shear and Young's moduli", "method": {"name": "small strains, starting from the crystal as relaxed in vdW-DF3-opt2", "program": "VASP 6.6.1", "run_in": "vdW-DF3-opt2", "as_run": ["VASP strained the relaxed crystal, in vdW-DF3-opt2."], "by_quantity": ["bulk modulus: vdW-DF3-opt2, Hill's mean"], "in_general": "The cell is strained slightly along each independent direction, its atoms are relaxed, and the elastic constants are read from the stresses, in the ground state's own method and magnetic order. The moduli are Hill's means for a dense polycrystal at 0 K. They say how a perfect crystal gives at first, and nothing of when it yields or breaks. Our DFT code, VASP or ABINIT gives the forces and stresses, and our own scripts fit the constants to them. Outside our DFT code they also relax the atoms, and they correct VASP's stress for its cutoff."}, "notes": ["VASP strained the relaxed crystal, in vdW-DF3-opt2."], "values": {"bulk_modulus_in_GPa": 156, "shear_modulus_in_GPa": 41, "Young's_modulus_in_GPa": 113}, "structure": {"origin_choice": 2, "cell": {"a": 3.591, "c": 5.809}, "sites": [["Fe", "2a", 0.75, 0.25, 0], ["Fe", "2c", 0.25, 0.25, 0.3268], ["As", "2c", 0.25, 0.25, 0.7329]], "relaxed_in": "vdW-DF3-opt2", "starting_structure": "a measured one from the Crystallography Open Database"}, "notes_on_the_results": {"notes": ["Elastic constants in GPa (atoms relaxed under strains of about 2%, x along a and y in the plane of a and b): C₁₁ = 206, C₁₂ = 96.8, C₁₃ = 135, C₃₃ = 313, C₄₄ = 23.5, C₆₆ = 59.4.", "A polycrystal, by Hill's mean: bulk modulus 156 GPa, shear modulus 40.8 GPa, Young's modulus 113 GPa, Poisson's ratio 0.38."]}, "run_times": {"this_calculation": ["The learned potential PET-OMat, finite-difference Hessian to precondition DFT's relaxation, 5 runs (12 atoms): 11 to 14 s each on 4 vCPUs (Intel Xeon), summing to 61 s.", "VASP, vdW-DF3-opt2 relaxation in a fixed cell for the elastic constants, 5 runs (12 atoms, 1,280 k-points, spin-polarised): from 35 min (2 steps) to 4.0 h (4 steps) on 16 vCPUs, summing to 9.7 h.", "Together these used 156 vCPU-hours."]}}